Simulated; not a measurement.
{"formula": "K2MgMnCl6", "space_group": "R-3m", "property": "altermagnetism and spin splitting", "method": {"name": "r²SCAN+U+rVV10 (U = 1.7 eV on Mn)", "program": "dft", "known_error": "Its classing of a given order agreed with a second analysis for all 137 antiferromagnets in our tests, so it is as sure as the calculated order and structure."}, "notes": ["These values belong to the calculated collinear order, which may well not be the real one, and another order would have others.", "The remaining notes are on the crystal's structure and ground state.", "In our tests on five chlorides and bromides, the gap in r²SCAN with a U was up to 1.5 eV too narrow.", "r²SCAN+U+rVV10 can choose the wrong magnetic order, or give one to a crystal that really has none."], "values": {"is_altermagnet": false, "largest_spin_moment_within_a_sphere_μB": 4.46}, "structure": {"cell": {"a": 6.981, "c": 35.516}, "sites": [["K", "6c", 0, 0, 0.1239], ["K", "6c", 0, 0, 0.2908], ["Mg", "6c", 0, 0, 0.4136], ["Mn", "3a", 0, 0, 0], ["Mn", "3b", 0, 0, 0.5], ["Cl", "18h", 0.1642, 0.8358, 0.4565], ["Cl", "18h", 0.1672, 0.8328, 0.041]], "relaxed_in": "r²SCAN+U+rVV10 (U = 1.7 eV on Mn)", "starting_structure": "a calculated one from the Alexandria database"}, "ground_state": {"method": "r²SCAN+U+rVV10", "program": "dft", "energy_above_hull_meV_per_atom": 34, "magnetic_order": "antiferromagnetic"}, "notes_on_the_results": {"notes": ["In the calculated order, spins are opposed in 2/3 of the Mn1–Mn1 pairs at 6.98 Å and in 2/3 of the Mn2–Mn2 pairs at 6.98 Å. An element's sites are numbered as they come in the structure. The real crystal's pattern can be another.", "It isn't an altermagnet, since a translation takes one spin's atoms to the other's, which makes the two spins' bands the same at every k-point. None of the orders that were searched is one."]}}